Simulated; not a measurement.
{"formula": "LiGaCl4", "space_group": "P2_1/c", "property": "elastic stiffness", "method": {"name": "r²SCAN, from the stresses under strains of about 1% with the atoms relaxed, at 0 K", "program": "dft", "known_error": "In our tests of r²SCAN on semiconductors and insulators without moments, the bulk modulus was typically 6% from the measured one (167 crystals), and the shear modulus 4%, mostly too high (57)."}, "notes": ["The constants are the independent ones, in Voigt's notation, with x along a and y in the plane of a and b.", "The first three moduli are a polycrystal's, as Hill's means of Reuss's and Voigt's bounds, and they give the sound speeds and the Debye temperature. The hydrostatic bulk modulus is a single crystal's, in the limit of zero pressure. The minimum conductivity is Cahill's estimate of what vibrations alone would carry in the same solid fully disordered, at high temperature, and isn't the crystal's.", "An elastically stable crystal can still have unstable vibrations.", "The remaining notes are on the crystal's structure and ground state.", "The gap of a halide in r²SCAN is typically 25 to 35% too narrow, by our tests."], "values": {"bulk_modulus_GPa": 10.1, "shear_modulus_GPa": 6.6, "young_modulus_GPa": 16.3, "poisson_ratio": 0.23, "elastically_stable": true, "elastic_constants_GPa": {"C11": 31.7, "C12": 5.5, "C13": 7.7, "C22": 11.7, "C23": 4.8, "C33": 20.3, "C44": 6.2, "C55": 8.0, "C66": 5.3, "C15": 2.0, "C25": -0.9, "C35": -0.1, "C46": -0.1}, "density_g_per_cm3": 2.45, "hydrostatic_bulk_modulus_GPa": 9.2, "bulk_modulus_bounds_GPa": [9.2, 11.1], "shear_modulus_bounds_GPa": [6.3, 6.9], "universal_anisotropy_index": 0.7, "bulk_over_shear_modulus": 1.53, "young_moduli_along_x_y_z_GPa": [26.8, 9.9, 17.3], "linear_compressibilities_along_x_y_z_per_TPa": [12.5, 68.3, 28.4], "longitudinal_sound_speed_km_per_s": 2.79, "transverse_sound_speed_km_per_s": 1.65, "mean_sound_speed_km_per_s": 1.82, "debye_temperature_K": 186, "minimum_lattice_thermal_conductivity_W_per_m_K": 0.4}, "structure": {"cell": {"a": 7.026, "b": 6.546, "c": 12.919, "beta": 92.95}, "sites": [["Li", "4e", 0.1488, 0.019, 0.3683], ["Ga", "4e", 0.2987, 0.1734, 0.6021], ["Cl", "4e", 0.0699, 0.1894, 0.1903], ["Cl", "4e", 0.1871, 0.6358, 0.0674], ["Cl", "4e", 0.3096, 0.1819, 0.9509], ["Cl", "4e", 0.432, 0.6767, 0.8086]], "relaxed_in": "r²SCAN", "starting_structure": "a calculated one from the Materials Project"}, "ground_state": {"method": "r²SCAN", "program": "dft", "energy_above_hull_meV_per_atom": 0, "magnetic_order": "none"}, "run_times": {"this_property": ["r²SCAN relaxation in a fixed cell for the elastic constants, 9 runs (24 atoms, 36 k-points): from 13 s (3 steps) to 30 s (5 steps) on 16 vCPUs (AMD EPYC), summing to 3.5 min."]}}